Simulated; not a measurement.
{"formula": "AgAu14Sn", "space_group": "P4/mmm", "property": "Bader charges", "method": {"name": "r²SCAN, with Bader's analysis of the density", "program": "our DFT code", "known_error": "In our tests on over 100 crystals, our DFT code's and VASP's mean charges of an element differed by 0.01 e in the median, and by about 0.3 e at most, in perchlorates, where our DFT code's match a calculation with all the electrons."}, "notes": ["Sites are numbered by element in the order of the structure's list, and are given only where an element's atoms differ by 0.05 e or more.", "A Bader charge is not an oxidation state: in a salt it's usually smaller, and in an alloy it also counts how the atoms share the space.", "Our own script averages the atoms' charges, and gives any maximum of the density on a bond between two like atoms of a non-metal or metalloid to those atoms.", "Electrons between the atoms, as in an electride, count as an atom's unless the density has a maximum there.", "The values leave out spin–orbit coupling."], "structure": {"cell": {"a": 5.851, "c": 8.337}, "sites": [["Ag", "1a", 0, 0, 0], ["Au", "1b", 0, 0, 0.5], ["Au", "1d", 0.5, 0.5, 0.5], ["Au", "2e", 0, 0.5, 0.5], ["Au", "2f", 0, 0.5, 0], ["Au", "8r", 0.248, 0.248, 0.2519], ["Sn", "1c", 0.5, 0.5, 0]], "relaxed_in": "r²SCAN", "starting_structure": "a calculated one from the Alexandria database"}, "values": {"mean_charges_e": {"Ag": 0.3, "Au": -0.09, "Sn": 0.9}, "charges_of_unlike_sites_e": {"Au1": -0.02, "Au2": -0.01, "Au3": -0.01, "Au4": -0.19, "Au5": -0.1}, "mean_basin_volumes_Å3": {"Ag": 15.4, "Au": 18.1, "Sn": 16.4}}, "ground_state": {"method": "r²SCAN", "program": "our DFT code", "energy_above_hull_meV_per_atom": 21, "magnetic_order": "none"}, "run_times": {"this_property": ["Our DFT code, r²SCAN single point with Bader charges (16 atoms, 720 k-points): 30 s on 16 vCPUs (Intel Xeon)."]}}